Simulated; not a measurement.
{"material": "amorphous SiO₂/largely crystalline HfO₂ with an oxide layer of 75% P and 25% Ti", "family": "dipole layers between amorphous silica and largely crystalline hafnia", "design": {"dopant": "P", "codopant": "Ti", "share": 25}, "added_cations_1e14_per_cm2": {"P": 5.44, "Ti": 1.81}, "method": "Learned potentials made this structure. NEP89 quenched the two films, and PET-MAD relaxed them, and then, with every mass set to 25 u, melted the middle of the stack at 5000 K, held it at 3200 K for 4.5 ps, cooled it to 1400 K in 9 ps and then to 100 K, and relaxed it. r²SCAN at 500 eV (PAW, Γ point, dipole correction) then relaxed it for up to 12 steps, towards 0.12 eV/Å. Atoms tagged 0 stayed where the potentials put them, and those tagged 2 moved as one body. The undoped stacks' and crystalline oxides' values were calculated beforehand in the DFT code, with the same PAW files. A threshold shift is the vacuum step of a blank, which is the same stack with a layer of HfO₂, less this stack's. Each film's order is measured by the strongest Bragg peak of its outermost 12 cations, which is 1 in a perfect crystal. With only that many atoms, even a glass has a sizeable peak by chance. They are mostly atoms that are held during the melt, so either film can be less ordered nearer the layer. A cell counts only if a chain of bonds to oxygen joins the silica to the hafnia. By our own rule, a bond is within 1.25 times the sum of two covalent radii, or 3.1 Å for Ag, Cd, Hg, Tl, Pb, Bi and Po. This test wasn't applied to the blank's cells, or to those of the check against measurements. In trials with P alone, no chain of bonds joined the silica to the hafnia in 3 of 16 cells. The shift of such a cell is that of two separate faces with the oxide between them, and not of a bonded gate stack.", "check_against_measurements": "This method missed its check: for six elements, differences between mean shifts were 0.32 V off, where 0.25 was allowed and predicting no change gives 0.44. That supports a large change's direction, and not its size. The other quantities are unchecked. No measured shift was compared for P. Measured with Ti alone, in other stacks: about +0.25 V for 1 nm of its oxide (Maeng et al., Applied Physics Letters 96, 082905, 2010).", "limits": "There is no silicon channel, gate metal or fixed charge, and the layer was put at the interface by hand. The potentials have no explicit long-range electrostatics. PET-MAD's energies favour large dipoles more than r²SCAN's do, so it probably exaggerates differences between layers. The slab's free faces can set its gap. The melt's height is fixed by an assumed volume for each oxide, which the added thickness mostly repeats.", "zero_of_the_shifts": "The blank only adds HfO₂ to HfO₂, which should shift nothing, yet its vacuum step lies 0.26 ± 0.05 V from that of the stack with no layer, for an unknown cause. So the zero of these shifts is unsure by about that much, and those from the blank were mostly more negative than the measured ones.", "threshold_shift_of_all_cells_V": {"mean": -0.419, "standard_error": 0.09, "cells": 112, "mean_from_the_stack_with_no_layer": -0.178}, "r2SCAN": {"vacuum_step_hafnia_less_silica_eV": -0.879, "slab_gap_eV": 3.24, "highest_filled_state_shares": {"O": 0.96, "Si": 0.0, "Hf": 0.04, "P": 0.0, "Ti": 0.0}, "lowest_empty_state_shares": {"O": 0.19, "Si": 0.0, "Hf": 0.01, "P": 0.02, "Ti": 0.79}, "threshold_shift_V": -1.044, "largest_force_left_eV_per_angstrom": 0.116, "dopants": {"P": {"effective_coordination_number": 3.92, "oxygen_bond_angstrom": 1.535, "share_of_its_oxygens_on_Si": 0.0, "share_of_its_oxygens_on_Hf": 0.77}, "Ti": {"effective_coordination_number": 4.79, "oxygen_bond_angstrom": 1.903, "share_of_its_oxygens_on_Si": 0.09, "share_of_its_oxygens_on_Hf": 0.64}}, "strongest_Bragg_peak_of_the_outermost": {"Hf": 1.0, "Si": 0.57}, "fewest_bonds_to_cut_to_part_the_films": 3, "Si_O_Si_bridges": 47, "oxygens_on_one_Si": 2, "O_O_bonds": 0}, "structure_from_the_learned_potentials": {"cell_angstrom": [10.5, 10.5, 30.0], "elements": "O O O O O Si O Si O O O O Si O Si O Si O Si O O O O Si O Si Si Si O Si O O O Si O Si Si O Si Si O O Si O O Si O Si O O O O O O O Si Si O O O O Si O O O O O O Si O O Si O O O O Hf O Hf Hf Hf Hf O O O O O O O Hf O O O O O O Hf O Hf Hf O O O O O O Hf O O O O Hf O Hf O O O Hf O Hf O O O O Hf O O O O O Hf Hf Hf O O Hf Hf O O Hf O Hf Hf Hf P P O P O O O O O P O Ti O O O P P O O O O O O O Ti O O", "tags": "111010001010100110011111111010010001111111010010001100111010000001000010112111222221212221211121221211112122112121212222221122122212111112112112111111111111111111111111111", "positions_angstrom": [[4.116, 1.936, 10.165], [2.61, 7.828, 10.006], [5.807, 5.407, 11.072], [7.817, 4.798, 8.0], [0.242, 3.976, 12.075], [1.522, 1.25, 6.249], [5.402, 3.393, 7.743], [4.64, 0.647, 6.38], [6.481, 9.689, 12.965], [2.52, 8.545, 5.429], [3.808, 4.702, 9.738], [1.077, 5.396, 6.73], [4.423, 0.51, 9.444], [9.558, 6.74, 7.961], [8.636, 4.002, 6.844], [9.469, 0.943, 9.241], [2.91, 7.814, 11.618], [3.071, 0.876, 6.135], [10.462, 2.067, 8.603], [4.073, 8.81, 12.158], [1.532, 8.234, 12.401], [7.732, 6.718, 9.96], [4.507, 0.961, 12.559], [9.808, 5.124, 11.443], [10.349, 1.296, 11.702], [10.455, 8.248, 11.953], [5.165, 10.027, 12.068], [1.106, 8.886, 6.146], [8.246, 4.96, 12.013], [4.436, 5.568, 5.748], [0.708, 10.421, 5.686], [0.746, 2.812, 9.812], [4.964, 9.688, 5.747], [10.241, 6.297, 6.542], [1.336, 2.779, 5.644], [8.108, 9.952, 12.92], [4.251, 5.049, 11.245], [8.177, 0.055, 11.402], [3.787, 2.178, 11.75], [9.605, 0.25, 10.702], [3.389, 6.264, 11.886], [9.621, 4.939, 9.856], [2.011, 4.146, 6.276], [10.359, 9.291, 10.68], [1.316, 8.785, 7.773], [4.153, 4.334, 8.228], [2.198, 2.152, 12.017], [5.995, 3.208, 6.219], [0.04, 7.7, 5.764], [4.352, 5.691, 7.369], [10.222, 6.654, 11.689], [9.251, 8.733, 12.94], [7.597, 3.036, 6.113], [9.241, 5.176, 5.874], [3.003, 10.238, 9.297], [0.781, 2.569, 11.408], [7.17, 6.159, 11.37], [9.753, 3.099, 7.585], [7.072, 6.956, 12.724], [5.626, 4.54, 5.354], [3.855, 8.33, 7.668], [4.02, 8.399, 6.038], [4.667, 7.1, 5.302], [5.421, 1.825, 5.615], [1.115, 1.322, 7.794], [5.42, 10.201, 10.451], [2.792, 3.655, 7.629], [5.012, 0.698, 7.965], [2.661, 8.774, 8.69], [3.067, 4.83, 5.234], [4.175, 3.703, 12.132], [8.626, 5.834, 8.93], [3.595, 10.237, 19.142], [9.277, 3.381, 19.548], [2.177, 1.939, 24.765], [3.675, 5.128, 19.016], [4.231, 9.152, 20.701], [5.364, 5.444, 20.928], [7.426, 8.337, 24.338], [2.175, 5.75, 23.242], [0.426, 8.338, 24.34], [0.426, 3.086, 24.34], [7.426, 6.864, 22.95], [9.213, 0.272, 21.103], [0.425, 9.588, 22.755], [1.902, 3.02, 20.328], [0.427, 1.615, 22.95], [5.677, 7.192, 24.764], [0.427, 4.338, 22.757], [3.69, 9.023, 17.463], [9.174, 9.631, 24.711], [9.113, 8.338, 20.52], [2.214, 5.476, 21.128], [0.354, 8.689, 18.661], [9.175, 1.939, 24.763], [4.288, 2.507, 19.647], [3.927, 8.336, 24.341], [7.425, 1.614, 22.949], [7.255, 5.356, 14.017], [5.675, 5.75, 23.242], [7.191, 4.066, 15.853], [2.835, 1.977, 17.71], [6.03, 3.978, 18.348], [7.7, 5.767, 18.892], [2.176, 7.19, 24.766], [2.117, 8.252, 20.682], [5.675, 0.501, 23.239], [9.176, 7.19, 24.765], [3.081, 6.054, 15.124], [4.025, 7.709, 18.978], [3.924, 4.336, 22.759], [0.446, 9.723, 20.64], [7.425, 9.587, 22.754], [5.724, 6.195, 19.064], [3.924, 9.586, 22.756], [5.665, 0.083, 21.116], [2.173, 9.632, 24.714], [2.175, 0.501, 23.24], [0.426, 6.864, 22.951], [9.176, 0.502, 23.239], [5.676, 1.941, 24.764], [5.675, 4.382, 24.716], [7.459, 9.926, 18.661], [9.424, 5.708, 21.092], [7.426, 3.086, 24.34], [3.926, 1.614, 22.951], [0.534, 5.693, 19.123], [3.926, 6.863, 22.954], [7.424, 4.337, 22.757], [2.173, 4.381, 24.717], [8.032, 3.678, 18.019], [9.176, 5.751, 23.241], [9.317, 6.788, 19.344], [2.309, 4.422, 16.837], [10.013, 10.285, 16.741], [4.126, 3.532, 17.633], [3.785, 4.082, 20.759], [9.175, 4.38, 24.713], [2.073, 0.386, 21.128], [7.469, 9.608, 20.676], [5.676, 9.632, 24.713], [0.201, 4.2, 20.584], [2.26, 6.673, 19.486], [3.926, 3.086, 24.341], [2.065, 5.794, 16.309], [9.695, 5.908, 16.226], [8.419, 1.93, 17.164], [0.589, 9.94, 17.727], [9.544, 4.575, 16.912], [6.714, 1.567, 15.324], [5.485, 6.131, 14.538], [7.528, 9.501, 16.211], [6.378, 3.523, 13.716], [6.257, 2.992, 15.17], [5.383, 10.044, 17.264], [8.379, 0.632, 15.917], [4.843, 3.132, 15.763], [0.8, 0.494, 18.869], [4.386, 8.028, 15.78], [4.544, 6.532, 15.631], [6.707, 9.279, 17.489], [0.685, 5.922, 15.595], [8.885, 6.034, 14.935], [4.83, 5.796, 16.928], [6.453, 7.803, 17.723], [1.9, 9.728, 16.942], [8.657, 0.405, 14.107], [9.506, 7.057, 17.165], [2.688, 1.485, 19.412], [6.016, 8.099, 20.433], [2.214, 6.945, 17.302]]}, "structure_after_r2SCAN": {"cell_angstrom": [10.5, 10.5, 30.0], "elements": "O O O O O Si O Si O O O O Si O Si O Si O Si O O O O Si O Si Si Si O Si O O O Si O Si Si O Si Si O O Si O O Si O Si O O O O O O O Si Si O O O O Si O O O O O O Si O O Si O O O O Hf O Hf Hf Hf Hf O O O O O O O Hf O O O O O O Hf O Hf Hf O O O O O O Hf O O O O Hf O Hf O O O Hf O Hf O O O O Hf O O O O O Hf Hf Hf O O Hf Hf O O Hf O Hf Hf Hf P P O P O O O O O P O Ti O O O P P O O O O O O O Ti O O", "tags": "111010001010100110011111111010010001111111010010001100111010000001000010112111222221212221211121221211112122112121212222221122122212111112112112111111111111111111111111111", "positions_angstrom": [[4.067, 1.948, 10.14], [2.585, 7.836, 10.004], [5.761, 5.392, 11.027], [7.817, 4.798, 8.0], [0.14, 3.954, 12.097], [1.522, 1.25, 6.249], [5.402, 3.393, 7.743], [4.64, 0.647, 6.38], [6.417, 9.718, 12.971], [2.52, 8.545, 5.429], [3.754, 4.728, 9.716], [1.077, 5.396, 6.73], [4.401, 0.521, 9.438], [9.558, 6.74, 7.961], [8.636, 4.002, 6.844], [9.46, 0.946, 9.242], [2.861, 7.83, 11.619], [3.071, 0.876, 6.135], [10.462, 2.067, 8.603], [4.016, 8.835, 12.154], [1.479, 8.254, 12.391], [7.704, 6.719, 9.946], [4.45, 0.982, 12.536], [9.722, 5.138, 11.502], [10.334, 1.264, 11.702], [10.389, 8.263, 11.979], [5.111, 10.045, 12.065], [1.106, 8.886, 6.146], [8.16, 5.035, 12.077], [4.436, 5.568, 5.748], [0.708, 10.421, 5.686], [0.713, 2.82, 9.823], [4.964, 9.688, 5.747], [10.241, 6.297, 6.542], [1.336, 2.779, 5.644], [8.04, 10.011, 12.954], [4.2, 5.066, 11.221], [8.131, 0.109, 11.431], [3.729, 2.193, 11.722], [9.555, 0.245, 10.704], [3.354, 6.285, 11.881], [9.575, 4.954, 9.907], [2.011, 4.146, 6.276], [10.264, 9.264, 10.676], [1.316, 8.785, 7.773], [4.153, 4.334, 8.228], [2.148, 2.174, 12.012], [5.995, 3.208, 6.219], [0.04, 7.7, 5.764], [4.352, 5.691, 7.369], [10.156, 6.662, 11.765], [9.202, 8.798, 12.969], [7.597, 3.036, 6.113], [9.241, 5.176, 5.874], [2.988, 10.243, 9.282], [0.722, 2.57, 11.42], [7.105, 6.167, 11.347], [9.753, 3.099, 7.585], [6.885, 7.051, 12.646], [5.626, 4.54, 5.354], [3.855, 8.33, 7.668], [4.02, 8.399, 6.038], [4.667, 7.1, 5.302], [5.421, 1.825, 5.615], [1.115, 1.322, 7.794], [5.388, 10.214, 10.452], [2.792, 3.655, 7.629], [5.012, 0.698, 7.965], [2.661, 8.774, 8.69], [3.067, 4.83, 5.234], [4.108, 3.718, 12.088], [8.626, 5.834, 8.93], [3.206, 10.448, 19.303], [8.931, 3.601, 19.645], [1.783, 2.098, 24.919], [3.352, 5.336, 19.151], [3.83, 9.355, 20.86], [5.003, 5.639, 21.075], [7.033, 8.496, 24.492], [1.781, 5.91, 23.397], [0.032, 8.497, 24.495], [0.033, 3.246, 24.494], [7.033, 7.023, 23.104], [8.83, 0.449, 21.256], [0.032, 9.748, 22.91], [1.539, 3.226, 20.456], [0.033, 1.775, 23.104], [5.284, 7.351, 24.918], [0.033, 4.498, 22.912], [3.336, 9.271, 17.628], [8.78, 9.79, 24.865], [8.701, 8.528, 20.627], [1.853, 5.66, 21.272], [-0.031, 8.931, 18.8], [8.781, 2.098, 24.918], [3.928, 2.699, 19.817], [3.533, 8.496, 24.495], [7.031, 1.773, 23.104], [6.977, 5.646, 14.11], [5.282, 5.91, 23.396], [6.907, 4.31, 15.964], [2.513, 2.205, 17.844], [5.703, 4.116, 18.476], [7.325, 5.999, 18.972], [1.782, 7.349, 24.92], [1.724, 8.435, 20.809], [5.281, 0.66, 23.394], [8.782, 7.349, 24.92], [2.831, 6.303, 15.25], [3.656, 7.938, 19.133], [3.53, 4.496, 22.913], [0.067, 9.93, 20.78], [7.032, 9.747, 22.908], [5.371, 6.465, 19.244], [3.53, 9.746, 22.911], [5.264, 0.256, 21.275], [1.78, 9.791, 24.868], [1.782, 0.661, 23.395], [0.033, 7.024, 23.105], [8.782, 0.661, 23.393], [5.282, 2.1, 24.919], [5.282, 4.542, 24.87], [7.052, 10.234, 18.834], [9.045, 5.892, 21.218], [7.032, 3.245, 24.495], [3.532, 1.774, 23.105], [0.182, 5.892, 19.267], [3.532, 7.022, 23.108], [7.03, 4.497, 22.911], [1.779, 4.541, 24.871], [7.691, 3.889, 18.114], [8.782, 5.91, 23.395], [8.948, 6.976, 19.476], [2.043, 4.649, 16.931], [9.664, 10.51, 16.872], [3.833, 3.736, 17.755], [3.437, 4.288, 20.906], [8.782, 4.539, 24.868], [1.699, 0.564, 21.278], [7.085, 9.805, 20.832], [5.283, 9.791, 24.868], [-0.168, 4.401, 20.72], [1.902, 6.849, 19.628], [3.532, 3.245, 24.496], [1.789, 6.023, 16.416], [9.409, 6.13, 16.346], [8.053, 2.139, 17.227], [0.228, 10.174, 17.87], [9.241, 4.794, 17.018], [6.507, 1.838, 15.224], [5.273, 6.508, 14.698], [7.147, 9.797, 16.37], [6.053, 3.87, 13.817], [5.989, 3.253, 15.248], [4.998, 10.358, 17.41], [8.078, 0.846, 15.974], [4.592, 3.309, 15.888], [0.43, 0.732, 19.005], [4.066, 8.302, 15.948], [4.279, 6.818, 15.787], [6.32, 9.594, 17.651], [0.404, 6.143, 15.701], [8.601, 6.286, 15.052], [4.564, 6.047, 17.064], [6.073, 8.117, 17.887], [1.546, 9.956, 17.098], [8.481, 0.461, 14.18], [9.201, 7.268, 17.292], [2.327, 1.715, 19.546], [5.639, 8.283, 20.579], [1.899, 7.155, 17.435]]}, "notes_on_the_results": {"note": "This is one small cell. Its step scatters from cell to cell by 0.6 to 1.2 V, depending on the layer, so only the mean of many is a prediction. A state's shares are as the DFT code divides it among the atoms, and another division would give other shares. In 32 of the 112 cells in the mean, cutting 3 bonds or fewer would part the two films. The other 80 have a mean shift of −0.44 ± 0.11 V."}, "run_times": ["melt and quench of 2 cells with the learned potential PET-MAD, 64 runs (171 atoms): 2,286 to 6,537 s each on 4 vCPUs (AMD EPYC, Intel Xeon).", "r²SCAN relaxation, 127 runs (171 atoms): 95 to 1,172 s each on 16 vCPUs (AMD EPYC, Intel Xeon).", "HSE06 single point, 3 runs (171 atoms): 509 to 821 s each on 16 vCPUs (AMD EPYC, Intel Xeon)."]}